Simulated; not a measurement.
{"formula": "Sr2Au2BiP", "space_group": "P-6m2", "property": "band gap", "method": {"name": "HSE06, without phonons or spin–orbit coupling, but for the values that name the coupling", "program": "dft", "known_error": "In our tests HSE06 closed several narrow gaps, of up to 0.3 eV, and an optical one of 0.75 eV. A zero can also be false where the real crystal has a lower symmetry."}, "caution": "The crystal's structure or ground state is in some doubt; see the notes after the results.", "values": {"band_gap_eV": 0.0, "band_gap_with_spin_orbit_eV": 0.0}, "structure": {"cell": {"a": 4.622, "c": 8.519}, "sites": [["Sr", "2g", 0, 0, 0.2337], ["Au", "1c", "1/3", "2/3", 0], ["Au", "1f", "2/3", "1/3", 0.5], ["Bi", "1d", "1/3", "2/3", 0.5], ["P", "1e", "2/3", "1/3", 0]], "relaxed_in": "r²SCAN+rVV10", "starting_structure": "a calculated one from the Open Quantum Materials Database"}, "ground_state": {"method": "r²SCAN+rVV10", "program": "dft", "energy_above_hull_meV_per_atom": 84, "band_gap_eV": 0.0, "band_gap_with_spin_orbit_eV": 0.0, "magnetic_order": "none"}, "notes_on_the_results": {"notes": ["The bands touch, cross or nearly do, so any gap is under 0.05 eV.", "The band edges aren't followed once the gap has closed, so how far the bands overlap or have crossed is unknown.", "When HSE06 is made self-consistent with spin–orbit coupling, any gap is still under 0.05 eV.", "The remaining notes are on the crystal's structure and ground state.", "The ground state's bands, in r²SCAN+rVV10, touch or overlap only slightly, and that functional can close a real gap.", "Spin–orbit coupling takes the ground state's density of states at the Fermi level from 0.05 to 0.08 per eV per atom."]}, "run_times": {"this_property": ["HSE06 single point with band energies, 4 runs (6 atoms, 144 k-points): from 58 s (bands at 5 k-points) to 81 s (bands at 21 k-points) on 16 vCPUs (Intel Xeon), summing to 4.5 min.", "HSE06+SOC single point with band energies (6 atoms, 144 k-points, bands at 2 k-points): 8.5 min on 16 vCPUs (Intel Xeon).", "Together these used 3.5 vCPU-hours."]}}